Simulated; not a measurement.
{"formula": "Ba3Mo2O8", "space_group": "C2", "property": "refractive index and optical absorption", "method": {"name": "r²SCAN+U by independent particles, moved to HSE06's gap, without excitons, local fields, phonons or spin–orbit coupling", "program": "dft", "known_error": "We have no test on magnets, and in our tests on 54 other crystals with direct gaps over 1.2 eV, it missed the refractive index measured below the gap by 3% on average."}, "notes": ["Those differ slightly, which adds to the error of any difference between the runs, and can by itself fail a check.", "In a magnet one shift for all transitions is crude, and those within an ion's own shell, which colour many such crystals, are missing.", "The onsets share the error of HSE06's gap. In our one test on a magnet of a 4d or 5d metal HSE06's gap was about 2 eV wider than the measured one, and in 44 magnetic insulators of 3d metals it missed by 0.7 eV on average.", "The remaining notes are on the crystal's structure and ground state.", "The gap in r²SCAN+U may be too narrow, but a U on Mo or W can also open a gap in a crystal that is really a metal.", "r²SCAN+U can choose the wrong magnetic order, or give one to a crystal that really has none.", "A U can give moments to a compound with one d electron that really has none, as it does the metal SrVO₃, and VO₂, whose ions really pair.", "With a U, an order of the d orbitals can distort a crystal far more than it really does."], "caution": "Some of these results are doubtful; see the notes after them.", "structure": {"cell": {"a": 10.433, "b": 5.952, "c": 7.898, "beta": 116.34}, "sites": [["Ba", "2a", 0, 0, 0], ["Ba", "4c", 0.2041, 0.9668, 0.6057], ["Mo", "4c", 0.0984, 0.4679, 0.7875], ["O", "4c", 0.0129, 0.7207, 0.298], ["O", "4c", 0.0341, 0.2411, 0.3117], ["O", "4c", 0.1926, 0.369, 0.0314], ["O", "4c", 0.2319, 0.4694, 0.6945]], "relaxed_in": "r²SCAN+U (U = 2.7 eV on Mo)", "starting_structure": "a calculated one from the Open Quantum Materials Database"}, "values": {"refractive_index_at_long_wavelengths": 2.03, "electronic_permittivity": 4.13, "refractive_index_at_589_nm": 2.14, "refractive_index_at_589_nm_by_polarisation": {"at 30° from c": 2.11, "at 56° from a": 2.14, "along b": 2.17}, "birefringence_at_long_wavelengths": 0.02, "birefringence_at_589_nm": 0.053, "abbe_number": null, "onset_of_direct_absorption_at_1_per_μm_eV": 2.18, "onset_above_band_gap_eV": 0.13, "onset_of_direct_absorption_at_10_per_μm_eV": 5.2, "direct_absorption_at_589_nm_per_μm": 0, "efficiency_of_an_ideal_solar_cell_0.5_μm_thick_by_direct_absorption_percent": 10.9}, "ground_state": {"method": "r²SCAN+U", "program": "dft", "energy_above_hull_meV_per_atom": 73, "magnetic_order": "antiferromagnetic"}, "notes_on_the_results": {"notes": ["Every transition is moved up by 0.52 eV, which makes the least direct gap 2.12 eV, as in HSE06. The band gap in HSE06 is 2.05 eV, and without phonons nothing is absorbed between the two.", "The transition across r²SCAN+U's least direct gap is forbidden or nearly so: its Kane energy 2|p|²/m is under 0.01 eV. No transition at that point up to 3.0 eV higher has a mean Kane energy of 1 eV.", "The polarisations' onsets lie close together: their spread, from where one reaches 1 per μm to where all do, is 0.07 eV.", "Up to 9 eV, the mean ε₂, smoothed, has 5 peaks, of which the lowest in energy and the most prominent are 0.27 at 2.3 eV, 0.55 at 3.2 eV, 0.45 at 4.4 eV and 5.9 at 8.0 eV.", "The mean index rises by 0.0448 from 656 to 486 nm, for an Abbe number of 25.5, which doesn't count, since the crystal absorbs at or near those wavelengths.", "Sunlight (AM1.5G) offers 13.5 mA/cm² above the band gap of 2.05 eV, of which a film 500 nm thick on a mirror, with no reflection at its front, absorbs 6.8 by direct transitions. With only the radiative loss of a perfect absorber with that gap, a film's efficiency would be 10.9%.", "HSE06 can hold up moments and open a false gap in a compound of a 4d or 5d metal that is really a metal, as many ruthenates and molybdates are.", "The remaining notes are on the crystal's structure and ground state.", "The crystal's relaxation began in space group R-3m with 13 atoms in the primitive cell, and didn't keep that symmetry."]}, "run_times": {"this_property": ["HSE06 single point with band energies (26 atoms, 24 k-points, bands at 4 k-points, spin-polarised): 2.3 min on 16 vCPUs (AMD EPYC).", "PBEsol+U single point, 2 runs (26 atoms, 9 k-points, spin-polarised): 14 to 15 s each on 4 vCPUs (AMD EPYC).", "PBEsol+U search for the lowest filling of the orbitals (26 atoms, 9 k-points, spin-polarised, light settings): 1.7 min on 4 vCPUs (AMD EPYC).", "HSE06 single point with band energies (26 atoms, 24 k-points, bands at 4 k-points, spin-polarised): 5.2 min on 32 vCPUs (AMD EPYC).", "r²SCAN+U single point with independent-particle optics, 2 runs (26 atoms, 98 k-points, spin-polarised): 2.0 min (1 k-point for the optics, 90 empty bands) and 31 min (139 empty bands) on 16 vCPUs (AMD EPYC).", "Together these used 12 vCPU-hours."]}}